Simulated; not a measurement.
{"formula": "Ag5SbS4", "space_group": "Cmc2_1", "property": "orbital make-up of the electronic states", "method": {"name": "r²SCAN, with Löwdin's projections of the states", "program": "our DFT code", "known_error": "In our tests on 61 crystals, our DFT code and VASP agreed within 0.05 eV on a centre and 1 point on a share nine times in ten, but another choice of orbitals often changes a share by 10 to 60% of itself, and typically moves a centre by 0.1 eV, or by 0.3 for an early metal's d and 0.7 for a metal's p."}, "notes": ["Our DFT code projects the states on free atoms' orbitals, made orthogonal by Löwdin's method, and our own script averages over energy, so counts and shares are approximate.", "A shell's centre is the mean energy of the middle 80% of its filled states, over all its element's atoms, and its marks are the means around their 10% and 90% points. Its count includes its share of the bonds, so a formally empty shell has one too.", "Energies are from the valence-band top, and states are counted down to −12 eV, or −17 for Sb 5s, Sb 5p and S 3p. A shell may have gaps between its marks, so its centre is a mean and needn't be a level. Weight in a distant band can pull a mark far out, and the centre too.", "The shares of the highest filled and the lowest empty state are means over any states that are degenerate with them. Those within 0.3 eV can differ, since a flatter band nearby can outweigh that state.", "These states are calculated without spin–orbit coupling, which would split Sb 5p.", "The remaining notes are on the crystal's structure and ground state.", "r²SCAN puts Cu's and Ag's filled d levels too high, so such a compound's gap is typically 0.6 to 1.1 eV too narrow, and can close."], "caution": "Some of these results are doubtful; see the notes after them.", "values": {"filled_shells": {"Ag 4d": {"electrons_per_atom": 9.8, "centre_eV": -3.62, "lower_mark_eV": -5.0, "upper_mark_eV": -2.1}, "Sb 5s": {"electrons_per_atom": 1.8, "centre_eV": -8.95, "lower_mark_eV": -14.4, "upper_mark_eV": -2.5}, "Sb 5p": {"electrons_per_atom": 2.5, "centre_eV": null, "lower_mark_eV": null, "upper_mark_eV": -1.5}, "S 3p": {"electrons_per_atom": 4.8, "centre_eV": -3.27, "lower_mark_eV": -5.6, "upper_mark_eV": -0.7}}, "shares_within_0.3_eV_of_the_valence_band_top_percent": {"S 3p": 61, "Ag 4d": 33, "Sb 5p": 1, "the rest": 4}, "shares_within_0.3_eV_of_the_conduction_band_bottom_percent": {"S 3p": 20, "Sb 5p": 19, "Ag 4d": 8, "Sb 5s": 1, "the rest": 52}, "shares_of_the_highest_filled_state_percent": {"S 3p": 64, "Ag 4d": 31, "Sb 5p": 3, "the rest": 2}, "shares_of_the_lowest_empty_state_percent": {"S 3p": 14, "Ag 4d": 10, "Sb 5p": 5, "Sb 5s": 2, "the rest": 70}}, "structure": {"cell": {"a": 7.79, "b": 12.387, "c": 8.811}, "sites": [["Ag", "4a", 0, 0.1426, 0], ["Ag", "8b", 0.1927, 0.0592, 0.3485], ["Ag", "8b", 0.1845, 0.3776, 0.161], ["Sb", "4a", 0, 0.3267, 0.5645], ["S", "4a", 0, 0.0254, 0.6522], ["S", "4a", 0, 0.4843, 0.9713], ["S", "8b", 0.2318, 0.2659, 0.3974]], "relaxed_in": "r²SCAN", "starting_structure": "a measured one from the Crystallography Open Database"}, "ground_state": {"method": "r²SCAN", "program": "our DFT code", "energy_above_hull_meV_per_atom": 8, "magnetic_order": "none"}, "notes_on_the_results": {"notes": ["Part of Sb 5p lies far down, among the s bands, which pull its lower mark down to −11.9 eV, and can pull its centre too, which comes out at −4.53 eV, so neither is given as a value.", "The rest of the states lies in shells that aren't named, such as most elements' outer s, or in no orbital, as between the atoms. At the conduction-band bottom it is so large that the named shells are a poor description. Most metals' empty p shells aren't projected on, so their neighbours' counts and shares take in part of that weight."]}, "run_times": {"this_property": ["Our DFT code, r²SCAN single point with density of states (20 atoms, 48 k-points, 567-point k-mesh for the density of states): 62 s on 16 vCPUs (AMD EPYC)."]}}